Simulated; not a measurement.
{"formula": "C13H11CoNO6", "space_group": "P-1", "property": "magnetic ground state among collinear orders", "method": {"name": "r²SCAN+rVV10", "program": "dft", "known_error": "On insulators without a U in our tests, it told rightly whether a magnet has a net moment or is an antiferromagnet in 124 of 135, missed measured ordered moments by 0.4 μB on average, and gave an order to 9 of 22 that really have none. Its competing phases and elements may have used one too. Put on one zero, their energies agreed within 0.13 meV per atom in nine of ten, but about one magnetic run in fifty ended in another state."}, "notes": ["The moments are spins alone, and a site's is that within a sphere whose radius is about 0.4 of its atom's shortest bond.", "A label such as O2 counts that element's sites, in the structure's order.", "Without a U, the gap in r²SCAN+rVV10 of a compound with moments on an open d shell can be several times too narrow."], "caution": "Some of these results are doubtful; see the notes after them.", "structure": {"cell": {"a": 7.066, "b": 10.108, "c": 9.887, "alpha": 112.49, "beta": 97.76, "gamma": 107.88}, "sites": [["N", "2i", 0.1391, 0.2308, 0.3157], ["H", "2i", 0.0448, 0.4117, 0.4031], ["H", "2i", 0.1415, 0.9961, 0.5914], ["H", "2i", 0.0911, 0.8752, 0.4226], ["H", "2i", 0.1078, 0.4144, 0.8258], ["H", "2i", 0.2552, 0.0598, 0.2468], ["H", "2i", 0.2828, 0.5305, 0.6637], ["H", "2i", 0.2899, 0.8936, 0.6755], ["H", "2i", 0.3972, 0.3426, 0.1848], ["H", "2i", 0.4684, 0.992, 0.832], ["H", "2i", 0.4504, 0.8027, 0.2632], ["H", "2i", 0.5088, 0.1646, 0.4975], ["Co", "2i", 0.0979, 0.8817, 0.882], ["C", "2i", 0.1523, 0.1892, 0.8957], ["C", "2i", 0.1502, 0.3614, 0.4306], ["C", "2i", 0.2005, 0.4598, 0.9422], ["C", "2i", 0.2202, 0.7193, 0.978], ["C", "2i", 0.241, 0.3605, -0.0037], ["C", "2i", 0.2681, 0.1644, 0.3422], ["C", "2i", 0.2857, 0.4275, 0.5746], ["C", "2i", 0.2741, 0.6188, 0.0392], ["C", "2i", 0.3641, 0.4214, 0.1452], ["C", "2i", 0.3919, 0.6787, 0.1894], ["C", "2i", 0.4083, 0.2232, 0.483], ["C", "2i", 0.4177, 0.3567, 0.6041], ["C", "2i", 0.4427, 0.5804, 0.2424], ["O", "2i", 0.107, 0.1387, 0.7547], ["O", "2i", 0.1096, 0.6602, 0.8429], ["O", "2i", 0.1274, 0.1037, 0.9667], ["O", "2i", 0.1893, 0.9229, 0.5228], ["O", "2i", 0.2777, 0.8656, 0.0627], ["O", "2i", 0.3367, 0.9011, 0.7772]], "relaxed_in": "r²SCAN+rVV10", "starting_structure": "a measured one from the Crystallography Open Database"}, "values": {"magnetic_order": "ferromagnetic", "kind_of_order_is_decided_in_this_method": false, "net_moment_μB_per_formula_unit": 3.0, "magnetisation_T": 0.12, "site_moments_μB": {"Co": 2.53, "O2": 0.04, "O3": 0.05, "O5": 0.03}, "list_of_orders": [{"order": "spins opposed in none of the Co–Co pairs at 3.42 Å, all at 5.22 Å, all at 8.03 Å and all at 8.66 Å", "energy_meV_per_magnetic_atom": -0.2}, {"order": "spins opposed in none of the Co–Co pairs at 3.42 Å, all at 5.22 Å, none at 8.03 Å and all at 8.66 Å", "energy_meV_per_magnetic_atom": -0.2}, {"order": "spins opposed in none of the Co–Co pairs at 3.42 Å, all at 5.22 Å, all at 8.03 Å and none at 8.66 Å", "energy_meV_per_magnetic_atom": -0.1}, {"order": "spins opposed in none of the Co–Co pairs at 3.42 Å, all at 5.22 Å, none at 8.03 Å and none at 8.66 Å", "energy_meV_per_magnetic_atom": -0.1}, {"order": "parallel spins", "energy_meV_per_magnetic_atom": 0}, {"order": "spins opposed in all of the Co–Co pairs at 3.42 Å, all at 5.22 Å, all at 8.03 Å and none at 8.66 Å", "energy_meV_per_magnetic_atom": 0.3}]}, "ground_state": {"method": "r²SCAN+rVV10", "program": "dft", "energy_above_hull_meV_per_atom": 163}, "notes_on_the_results": {"notes": ["By their coarse meshes of k-points, the list's energies can be several meV off.", "The lowest orders that were compared lie within 1 meV per magnetic atom of each other, so in this method the crystal would order only below about 10 K, if at all, unless other pairs of spins couple more strongly.", "Its volume ends 6% smaller than in the measured structure from which it began. The calculation leaves out thermal and zero-point expansion.", "The magnetic order is undecided, since the lowest states are too close to rank with confidence. One of them has opposed spins and no net moment, and the values are for another.", "No state is clearly lower than this one, of those found from 17 collinear starts. The list's distances and energies, per Co, are from rougher runs with fewer k-points, on the structure relaxed from parallel spins. With the full k-points, and relaxed only where that promised a gain, the best other state lies 0.2 meV per Co lower. That is so slight that parallel spins are shown by convention. In the rougher runs, an opposed order at +0.5 meV per Co has a gap in r²SCAN+rVV10 that is 0.11 eV wider than parallel spins'. The list leaves out further states, from −0.1 up."]}}